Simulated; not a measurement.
{"formula": "Cs2AgNbS4", "space_group": "Fddd", "property": "band gap under pressure", "method": {"name": "r²SCAN+rVV10, from cells of slightly less and more volume with the shape and atoms relaxed, at 0 K", "program": "dft", "known_error": "In our tests of r²SCAN on nine mostly stiff crystals without moments, the gap's dE/d ln V was on average 1.0 eV from the measured one and its dE/dP 7 meV per GPa, though a soft crystal's error per GPa can be many times that."}, "notes": ["The remaining notes are on the crystal's structure and ground state.", "r²SCAN+rVV10 puts Cu's and Ag's filled d levels too high, so such a compound's gap is typically 0.6 to 1.1 eV too narrow, and can close."], "caution": "Some of these results are doubtful; see the notes after them.", "values": {"gap_slope_with_pressure_meV_per_GPa": 0.9, "gap_slope_with_log_volume_eV": -0.02, "least_direct_gap_slope_with_log_volume_eV": -0.01, "hydrostatic_bulk_modulus_GPa": 18.0}, "structure": {"origin_choice": 2, "cell": {"a": 5.934, "b": 14.034, "c": 24.375}, "sites": [["Cs", "16g", 0.125, 0.125, 0.4453], ["Ag", "8a", 0.125, 0.125, 0.125], ["Nb", "8b", 0.125, 0.125, 0.625], ["S", "32h", 0.0924, 0.2786, 0.9297]], "relaxed_in": "r²SCAN+rVV10", "starting_structure": "a measured one from the Crystallography Open Database"}, "ground_state": {"method": "r²SCAN+rVV10", "program": "dft", "energy_above_hull_meV_per_atom": 0, "band_gap_eV": 2.5, "magnetic_order": "none"}, "notes_on_the_results": {"notes": ["With 2% less and more volume (steps of 0.02 in ln V), and the shape and atoms relaxed, the pressure changes by +0.38 and −0.34 GPa, which is a bulk modulus of 18.0 GPa. Each 1% of volume changes a by 0.14%, b by 0.41% and c by 0.44%.", "The r²SCAN+rVV10 gap changes by 0 meV when squeezed and by 0 meV when stretched, so dE/d ln V is −0.02 eV and dE/dP is 0.9 meV per GPa.", "The least direct gap changes by 0 meV when squeezed and by 0 meV when stretched, so its dE/d ln V is −0.01 eV and its dE/dP is 0.6 meV per GPa.", "A slope of under 1 eV in the volume is within the method's error, so even its sign is unsure."]}, "run_times": {"this_property": ["r²SCAN+rVV10 relaxation in a fixed cell, 6 runs (16 atoms, 80 k-points): from 12 s (1 step) to 26 s (3 steps) on 16 vCPUs (AMD EPYC), summing to 1.9 min.", "r²SCAN+rVV10 single point with band energies, 3 runs (16 atoms, 20 k-points): from 10 s (bands at 18 k-points) to 11 s (bands at 17 k-points) on 16 vCPUs (AMD EPYC), summing to 32 s.", "Together these used 38 vCPU-minutes."]}}